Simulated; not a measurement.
{"formula": "Ti3O3N2", "space_group": "Cm", "property": "self-trapping of a carrier as a small polaron", "of": {"carrier": "electron"}, "method": {"name": "r²SCAN supercell at one k-point, searched from several distortions in PBEsol, with the carrier's self-interaction avoided by taking its energy from an orbital of the distorted, neutral cell and its forces from a run with a twentieth of it, and corrected for the cell's size", "program": "VASP 6.6.1, with our DFT code for the permittivities, and pydefect 0.10.1 for the correction", "known_error": "In 34 cases in oxides and halides, of which only three were free holes, it agreed with measurement on whether a carrier traps itself."}, "notes": ["Only a few of the crystal's bonds and sites were distorted, so a trap elsewhere isn't ruled out.", "The remaining notes are on the crystal's structure and ground state.", "The gap in r²SCAN is typically 20 to 30% too narrow, by our tests."], "caution": "The crystal's structure or ground state is in some doubt; see the notes after the results.", "structure": {"cell": {"a": 9.812, "b": 3.777, "c": 9.899, "beta": 90.57}, "sites": [["Ti", "2a", 0, 0, 0], ["Ti", "2a", 0.0079, 0, 0.3932], ["Ti", "2a", 0.0652, 0, 0.6951], ["Ti", "2a", 0.675, 0, 0.1936], ["Ti", "2a", 0.7204, 0, 0.4966], ["Ti", "2a", 0.73, 0, 0.8882], ["O", "2a", 0.1121, 0, 0.1842], ["O", "2a", 0.5503, 0, 0.0184], ["O", "2a", 0.6155, 0, 0.6898], ["O", "2a", 0.8186, 0, 0.3256], ["O", "2a", 0.909, 0, 0.8215], ["O", "2a", 0.9099, 0, 0.559], ["N", "2a", 0.1694, 0, 0.8663], ["N", "2a", 0.1708, 0, 0.5209], ["N", "2a", 0.5591, 0, 0.3649], ["N", "2a", 0.8192, 0, 0.0599]], "relaxed_in": "r²SCAN", "starting_structure": "a calculated one from the Alexandria database"}, "values": {"trapping_energy_eV": 0.0}, "ground_state": {"method": "r²SCAN", "program": "our DFT code", "energy_above_hull_meV_per_atom": 36, "magnetic_order": "none"}, "notes_on_the_results": {"notes": ["The supercell has 80 atoms, and its images lie 9.8 Å apart. In that cell, at one mean-value k-point, away from Γ, VASP relaxed four starting distortions with PBEsol, and then with r²SCAN the lowest that stayed localised and the likeliest that didn't. In r²SCAN, at that k-point, the undistorted cell's lowest empty orbital is 96% on Ti, counting only what lies within spheres about the atoms, which would miss much of it if it is s-like.", "No self-trapped electron was found. Held on a single Ti (one with 2 N and 4 O neighbours), it costs 0.01 eV more than a free electron at the conduction-band bottom, and is on the verge of spreading out. So the trapping energy is given as 0, though that cost is within this method's error. A large polaron, wider than the cell, isn't ruled out.", "A starting distortion around a single atom was calculated for Ti, and for no other element. A lower state may have been missed, since the starting structures covered three of the six sites of Ti.", "The remaining notes are on the crystal's structure and ground state.", "Another structure of this formula, one from the Materials Project in space group Cm too but with its atoms arranged differently, lies 26 meV per atom below the crystal."]}, "run_times": {"this_property": ["Our DFT code, r²SCAN single point (16 atoms, 48 k-points): 12 s on 4 vCPUs (AMD EPYC).", "Our DFT code, r²SCAN DFPT Γ-point phonons, permittivity and Born charges with their ground state (16 atoms, 80 k-points, further k-points of its own for the field's response): 61 s on 16 vCPUs (AMD EPYC).", "pydefect, finite-size charge corrections, 6 runs: 3 to 4 s each on 4 vCPUs, summing to 20 s."]}}